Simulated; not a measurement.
{"formula": "Li3Ni4FeO8", "space_group": "P-1", "property": "band gap", "method": {"name": "HSE06, without phonons or spin–orbit coupling", "program": "dft", "known_error": "In our tests on 44 magnetic insulators of 3d metals, HSE06 missed the measured gap, mostly an edge of absorption, by 0.7 eV on average, and was usually too wide."}, "notes": ["The least direct gap is taken within one spin.", "HSE06 can hold up moments and open a false gap in a compound that is really a metal, as many with one d electron or a mixed valence are.", "Coordinates of k are in the reciprocal axes of the conventional cell.", "The remaining notes are on the crystal's structure and ground state.", "r²SCAN+U can choose the wrong magnetic order, or give one to a crystal that really has none.", "With a U, an order of the d orbitals can distort a crystal far more than it really does."], "caution": "The crystal's structure or ground state is in some doubt; see the notes after the results.", "values": {"band_gap_eV": 1.59, "gap_type": "between opposite spins", "valence_top_at": "Γ", "conduction_bottom_at": "zone-boundary point k = (0, 0.5, −0.5)", "least_direct_gap_eV": 2.19, "least_direct_gap_at": "zone-boundary point k = (0, 0.5, 0)", "sizes_of_the_largest_moments_within_atomic_spheres_μB": {"Fe": 4.01, "Ni": 1.68, "O": 0.21}}, "structure": {"cell": {"a": 5.801, "b": 5.808, "c": 5.842, "alpha": 90.5, "beta": 119.55, "gamma": 119.56}, "sites": [["Li", "1a", 0, 0, 0], ["Li", "1c", 0, 0.5, 0], ["Li", "1d", 0.5, 0, 0], ["Ni", "1e", 0.5, 0.5, 0], ["Ni", "1f", 0.5, 0, 0.5], ["Ni", "1g", 0, 0.5, 0.5], ["Ni", "1h", 0.5, 0.5, 0.5], ["Fe", "1b", 0, 0, 0.5], ["O", "2i", 0.0006, 0.7345, 0.2719], ["O", "2i", 0.0354, 0.2782, 0.2865], ["O", "2i", 0.4824, 0.2342, 0.7481], ["O", "2i", 0.4894, 0.2637, 0.2629]], "relaxed_in": "r²SCAN+U (U = 2.4 eV on Ni and 2.5 eV on Fe)", "starting_structure": "a calculated one from the Materials Project"}, "ground_state": {"method": "r²SCAN+U", "program": "dft", "energy_above_hull_meV_per_atom": 16, "band_gap_eV": 0.2, "magnetic_order": "ferrimagnetic", "kind_of_order_is_decided_in_this_method": false}, "notes_on_the_results": {"notes": ["The valence top is in the majority spin, and the conduction bottom in the other.", "The remaining notes are on the crystal's structure and ground state.", "The crystal's relaxation began in space group C2/m with 16 atoms in the primitive cell, and didn't keep that symmetry.", "The magnetic order is undecided, since the runs disagree on how the lowest states rank.", "Against the structure on which the magnetic orders were first compared, the lowest one's relaxation strains the crystal by up to 1.0% and shifts atoms by up to 0.17 Å."]}, "run_times": {"this_property": ["HSE06 single point with band energies, 2 runs (16 atoms, 60 k-points, spin-polarised): 1.8 min (bands at 7 k-points) and 1.9 min (bands at 9 k-points) on 16 vCPUs (Intel Xeon)."]}}